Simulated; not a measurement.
{"formula": "La9Al3O2", "space_group": "P-3m1", "property": "surface energy and work function", "of": {"face": "(1 0 -1 0)", "terminations": ["LaAl, with 2 La at 1.04 Å beneath it as cut", "2 La, with LaAlO at 1.03 Å, 2 La at 2.05 Å and LaAlO at 3.08 Å beneath it as cut"]}, "method": {"name": "r²SCAN on a slab", "program": "dft", "known_error": "In our r²SCAN tests, work functions were 0.2 eV too low on average and up to 0.7 (37 faces of 16 crystals), and five elements' mean surface energies within 21% of measurement; compounds' are untested."}, "notes": ["The surface stress is rough: in our test on one face of a metal, it went from 0.8 to 1.9 N/m with the mesh and the thickness.", "The cut breaks 16.0 La–Al (3.57 to 3.58 Å), 16.0 La–La (3.56 to 3.60 Å) and 1.6 La–O (2.50 Å) bonds per nm², for the two new faces together.", "The slab's two sides differ, so its energy and stress are their means, and any pair of numbers is in the order of the terminations.", "The slab is bare and stoichiometric. A learned potential (PET-OMat) chose its cut and starting positions, from which r²SCAN relaxed it, with its middle held. A reconstruction may have been missed, and no other thickness was tried."], "values": {"mean_surface_energy_J_per_m2": 0.96, "work_function_eV": [2.88, 2.75], "mean_tensile_surface_stress_averaged_over_directions_N_per_m": 0.9, "outer_atoms_move_out_from_slab_middle_A": [{"Al": -0.48, "La": -0.14}, {"La": -0.26}]}, "structure": {"cell": {"a": 7.141, "c": 8.758}, "sites": [["La", "3e", 0.5, 0, 0], ["La", "6i", 0.1682, 0.8318, 0.3327], ["Al", "1a", 0, 0, 0], ["Al", "2d", "1/3", "2/3", 0.6661], ["O", "2d", "1/3", "2/3", 0.1607]], "relaxed_in": "r²SCAN", "starting_structure": "a guess, made by putting other elements into a known structure and scaling its cell", "slab": {"atoms": 28, "thickness_A": 12.4, "surface_cell": {"a": 7.14, "b": 8.76, "gamma": 90.0}}}, "ground_state": {"method": "r²SCAN", "program": "dft", "energy_above_hull_meV_per_atom": 78, "magnetic_order": "none"}, "notes_on_the_results": {"notes": ["Another cut of this face gives 0.97 J/m²."]}, "run_times": {"this_property": ["The learned potential PET-OMat, first guess at the structure, which DFT may not use (14 atoms): 8 s on 4 vCPUs (Intel Xeon).", "The learned potential PET-OMat, screening and relaxations of candidate slabs, 3 runs (at most 112 atoms): from 36 s (1 face) to 7.2 min (13 faces) on 16 vCPUs (AMD EPYC), summing to 9.5 min.", "r²SCAN relaxation in a fixed cell, 4 runs (cell with vacuum): from 29 s (28 atoms, 36 k-points, 5 steps) to 3.1 min (42 atoms, 36 k-points, 5 steps) on 16 vCPUs (AMD EPYC), summing to 8.8 min.", "r²SCAN single point, 8 runs: from 14 s (14 atoms, 8×8×8 k-mesh) to 3.3 min (42 atoms, 64 k-points, cell with vacuum) on 16 vCPUs (AMD EPYC), summing to 12 min.", "Together these used 8.1 vCPU-hours.", "These runs were for 4 cuts of its faces together."]}}